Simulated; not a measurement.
{"property": "capture of carriers at a defect's level", "host": "zinc-blende CdTe", "formula": "CdTe", "space_group": "F-43m", "defect": "Ir on a site of Cd", "symbol": "Ir_Cd", "level": "(0/-1)", "series": ["Capture at the levels of Ir_Cd in zinc-blende CdTe", "Capture at the (0/-1) level of Ir_Cd in zinc-blende CdTe, alone and with a neighbouring defect", "Capture at the (0/-1) level of defects on a site of Cd in zinc-blende CdTe", "Capture at the (0/-1) level of Ir on a cation's site, in several hosts"], "method": "Every value is calculated by DFT, and not measured, in our plane-wave PAW DFT code. Each is under its method's name: the screened hybrid HSE06; DD-r²SCAN, which is r²SCAN with a share of 1/ε∞ = 0.133 of unscreened exact exchange; the middle-range hybrid HISS; or plain r²SCAN, whose gap is too narrow. The cell has 216 sites, on r²SCAN's lattice, with one mean-value k-point and smooth cutoffs centred on 330 eV (HSE06 and HISS) and 570 eV (DD-r²SCAN and r²SCAN). The defect's runs and the band edges take large frozen cores for Cd and Te. Each charge's start came from a search of many sites, shapes and spins in r²SCAN and HSE06. HSE06 relaxed those starts. To find two states that a downhill path joins, one charge's structure is then given the other charge and relaxed. Each method relaxed both states at those spins, and followed each along the line through the minima, with closed shells kept unpolarised. Lower electronic states were searched for at both minima's structures, and not at the other points. The points take a looser SCF tolerance than the default, which moved a test's energy by under 0.2 meV. Where the carrier leaves its orbital on the defect, the difference of the two curves is extended as a straight line. Levels have Kumagai and Oba's correction (Phys. Rev. B 89, 195205), and count from that method's own band edges. The ions beyond the cell are added, as a second vibration that a point charge displaces, to the relaxation energies, Huang–Rhys factors, light, barriers and cross-sections. Cross-sections follow Alkauskas, Yan and Van de Walle (Phys. Rev. B 90, 075202), on each method's anharmonic curves. All take HSE06's electron–phonon coupling with the bands within 26 meV of the edge, uncorrected for the cell's charge, and a point charge's Sommerfeld factor at HSE06's harmonic mean mass. That analysis is by our own code. There is no spin–orbit coupling, dispersion term, vibrational entropy or narrowing of the gap by vibrations.", "lab_check": {"result": "This kind missed most of the marks that were set before it was compared with measurements. Only its levels passed. The figures are HSE06's, mostly for Si, Ge and GaN, and no gate oxide or silicon nitride was checked.", "levels": "Passed in HSE06 and DD-r²SCAN, and missed in the other two. 55 of 57 were found, and missed by 0.13 eV on average (10% of the gap), and by up to 0.67. DD-r²SCAN's missed by 0.13, HISS's by 0.18 and r²SCAN's by 0.28. Differences within a host missed by 0.14 eV, which is 90% of their mean size, though those over 0.2 eV had the right sign in 93% of pairs. The only three in oxides (Ga₂O₃ and ZnO) were all about 0.4 eV too shallow (34 to 71% of their depth). HSE06's gaps of GaN and AlN are 8% too narrow, and the other hybrids' 5 to 16% too wide. Oxides' gaps may be further off.", "relaxation_energies": "Missed. 20 were too large by 0.17 eV on average (53% of the measured mean), as an offset and not a factor, and the other hybrids' were larger still. In GaN about 0.07 eV of that comes from how the measured ones are defined. Changes within a host were good to 28%, and those over 0.1 eV had the right sign in 96% of pairs. Ten phonon energies were 37% too low, largely as they leave out the ions beyond the cell.", "light": "Missed. All 16 energies were too low, by 0.45 eV on average (17%; DD-r²SCAN's missed by 12% and HISS's by 11%) and by up to 1.3 in ZnO, though changes over 0.2 eV within a host all had the right sign. Ten widths in GaN were within 11% on average, but their order was unreliable.", "cross_sections": "Missed badly. 30 of 44 got a value. The 16 that release under three times their relaxation energy were off by a median factor of 10, and by up to 10⁵. The other 14 were off by a median factor of about 6,000, and by up to 10¹⁰ or more, nearly all too low, as were all 7 at attractive centres.", "barriers": "Missed. The cross-sections' own had a value for only 11, which missed by 0.02 eV on average, or as much as their size. Of the 16 classical barriers on the curves, 8 were under 0.1 eV, and the rest were 0.12 to 2.3 eV. So a high barrier or a small cross-section here doesn't show that the real capture is slow."}, "known_error": "A random sample, of 69 levels of 25 defects, was repeated in HSE06 in a cell about twice as large, at one k-point. In gaps over 2 eV the levels moved by 0.3% of the gap on average, the relaxation energies by 1.5% of their mean and the barriers by 5% of theirs. In narrower gaps those were 1.3%, 7% and 27%, the last mostly in a few cases. Cross-sections typically moved under twofold, but at worst by over 10⁵ (in Ge). By the later, fuller set of those repeats, about one in nine distances between the minima, and one in seven Huang–Rhys factors, moved by 10% or more. Searching 26 crossings in all coordinates changed their barriers by about 20% of their mean, and lowered 5 by over 0.1 eV. In a small cell, VASP's HSE06 repeated 172 sums of the two relaxation energies to 0.3% of their mean in the wider gaps, and to 0.5% in the narrower. In one more it ended in another electronic state, and was 55% higher. A barrier that rests on an extended curve is rough. Searching 47 defects again, with three times the random moves, found a state that was over 0.1 eV lower at 5 of their 154 stable charges (3%), all in oxides.", "definitions": "Q is the mass-weighted distance along the straight line from the higher charge's minimum (x = 0) to the lower's (x = 1). A charge's relaxation energy is its energy at the other's structure above its own minimum. Its phonon energy is from the cell's curvature along Q about that minimum, and its Huang–Rhys factor counts the phonons in its relaxation. A barrier on the curves is the least classical energy at which the two states meet, with the carrier at its band's edge. Tunnelling or a crossing off the line can make a real activation energy far lower, and a repulsive centre's field adds to it. Marcus's is (released − λ)²/4λ, for the mean relaxation energy λ, where the two are within twofold. A capture is inverted if it releases more than the final charge's relaxation energy. Light's energies are vertical ones, between the level and that band's edge. They're given where they lie in the gap and both charges keep the carrier on the defect, and don't show that it glows. A width is at half height, for a Gaussian. It takes one vibration along the line for all those in the cell, and so is narrower than they would give wherever soft and stiff ones both take part. A cross-section is for direct capture by many phonons alone, into one final structure, and is the coefficient over √(3kT/m), with the density-of-states mass. It leaves out capture through excited or hydrogen-like states, other vibrations, Auger capture and light, so a real one can be far larger. The carrier is taken to be in its band, though many oxides trap holes by themselves. A host's atom between the sites, with an empty site beside it, has sometimes just swung aside by about 1 Å, with its bonds whole. A small v is a vacancy.", "notes_with_values_in_HSE06_unless_they_name_another_method": ["Some of these results are doubtful; see the notes after them."], "band_gap_eV": {"HSE06": 1.51, "DD-r²SCAN": 1.8, "HISS": 1.85, "r²SCAN": 1.17}, "level_above_valence_band_eV": {"HSE06": 1.46, "DD-r²SCAN": 1.61, "HISS": 1.66, "r²SCAN": 1.23}, "distance_between_the_minima_u½Å": {"HSE06": 6.95, "DD-r²SCAN": 7.13, "HISS": 6.54, "r²SCAN": 6.86}, "longest_move_of_an_atom_Å": {"HSE06": 0.27, "DD-r²SCAN": 0.28, "HISS": 0.26, "r²SCAN": 0.27}, "part_of_each_relaxation_energy_from_ions_beyond_the_cell_eV": 0.04, "states": [{"charge": 0, "net_spin_μB": 3, "structure_in_HSE06": "One Ir lies on a 4-fold site of Cd, with 4 Te at 2.65 Å.", "relaxation_energy_eV": {"HSE06": 0.3, "DD-r²SCAN": 0.31, "HISS": 0.29, "r²SCAN": 0.27}, "phonon_energy_meV": {"HSE06": 7, "DD-r²SCAN": 7, "HISS": 7, "r²SCAN": 6}, "Huang_Rhys_factor": {"HSE06": 40.0, "DD-r²SCAN": 41.0, "HISS": 37.0, "r²SCAN": 37.0}}, {"charge": -1, "net_spin_μB": 2, "structure_in_HSE06": "One Ir lies on a 4-fold site of Cd, with 4 Te at 2.62 to 2.67 Å.", "relaxation_energy_eV": {"HSE06": 0.24, "DD-r²SCAN": 0.24, "HISS": 0.24, "r²SCAN": 0.2}, "phonon_energy_meV": {"HSE06": 6, "DD-r²SCAN": 6, "HISS": 7, "r²SCAN": 6}, "Huang_Rhys_factor": {"HSE06": 34.0, "DD-r²SCAN": 35.0, "HISS": 32.0, "r²SCAN": 30.0}}], "electron_capture": {"reaction": "Ir_Cd(0) + e⁻ → Ir_Cd(-1)", "centre": "neutral", "energy_released_eV": {"HSE06": 0.05, "DD-r²SCAN": 0.19, "HISS": 0.19, "r²SCAN": -0.06}, "barrier_on_the_curves_eV": {"HSE06": 0.04, "DD-r²SCAN": 0.0, "HISS": 0.0, "r²SCAN": 0.09}, "Marcus's_barrier_eV": {"HSE06": 0.04, "DD-r²SCAN": 0.01, "HISS": 0.01, "r²SCAN": 0.09}, "absorbed_light_that_frees_the_carrier_eV": {"HSE06": 0.35, "DD-r²SCAN": 0.5, "HISS": 0.49, "r²SCAN": 0.21}, "doubts_on_the_cross_section": "With the coupling at Ir_Cd(0) instead, HSE06 gives 8.4e-17 cm².", "direct_multiphonon_cross_section_at_300_K_cm²": {"HSE06": 3.4e-18, "DD-r²SCAN": 3.6e-17, "HISS": 3.2e-17, "r²SCAN": 2.2e-19}, "its_range_among_the_hybrids_in_decades": 1.0, "in_HSE06": {"coupling_eV_per_u½Å": 0.0003, "coupling_taken_at": "Ir_Cd(-1)", "Sommerfeld_factor_at_300_K": 1.0, "coefficient_at_300_K_cm³_per_s": 1.3e-10, "cross_section_cm²": {"150 K": 1.3e-18, "450 K": 4e-18}, "its_activation_energy_near_300_K_eV": 0.02}}, "hole_capture": {"reaction": "Ir_Cd(-1) + h⁺ → Ir_Cd(0)", "centre": "attractive", "energy_released_eV": {"HSE06": 1.46, "DD-r²SCAN": 1.61, "HISS": 1.66, "r²SCAN": 1.23}, "barrier_rests_on_an_extended_curve_in": "HSE06, DD-r²SCAN, HISS and r²SCAN", "barrier_on_the_curves_eV": {"HSE06": 1.47, "DD-r²SCAN": 1.86, "HISS": 1.88, "r²SCAN": 1.12}, "Marcus's_barrier_eV": {"HSE06": 1.34, "DD-r²SCAN": 1.61, "HISS": 1.79, "r²SCAN": 1.07}, "emitted_light_eV": {"HSE06": 1.16, "DD-r²SCAN": 1.3, "HISS": 1.36, "r²SCAN": 0.96}, "its_width_at_0_K_eV": {"HSE06": 0.12, "DD-r²SCAN": 0.12, "HISS": 0.12, "r²SCAN": 0.11}, "doubts_on_the_cross_section": "In HSE06 the capture releases over three times its relaxation energy, where one vibration gives far too little, and other routes usually take over. The coupling is that of one of several orbitals of nearly the same energy, so the carrier's own may differ. An attractive centre often captures much faster through its hydrogen-like states.", "direct_multiphonon_cross_section_at_300_K_cm²": {"HSE06": "under 1e-24", "DD-r²SCAN": "under 1e-24", "HISS": "under 1e-24", "r²SCAN": "under 1e-24"}, "in_HSE06": {"coupling_eV_per_u½Å": 0.0042, "coupling_taken_at": "Ir_Cd(0)", "Sommerfeld_factor_at_300_K": 7.1}}, "agreement_between_methods": {"the_level_lies": {"in the gap's upper half": "HSE06, DD-r²SCAN and HISS", "outside the gap": "r²SCAN"}, "the_lower_barrier_on_the_curves_is": {"the electron's": "HSE06, DD-r²SCAN, HISS and r²SCAN"}, "the_electron's_capture_is": {"not inverted": "HSE06, DD-r²SCAN, HISS and r²SCAN"}, "the_hole's_capture_is": {"inverted": "HSE06, DD-r²SCAN, HISS and r²SCAN"}, "range_of_λ_among_the_hybrids_as_percent_of_its_mean": 4}, "atoms_in_HSE06": {"orbital_that_takes_the_carrier": "By Löwdin's projections at x = 0.5 and one k-point, which can make like atoms differ, it has 55% on Ir1 (mostly d), 13% on Te4 (mostly p) and 10% on Te3 (mostly p), and 3% on the half of the atoms that is furthest from the defect.", "bonds_and_near_distances_that_change_most_Å_from_0_to_-1": ["Cd6–Te4 2.861 → 2.809", "Cd1–Te3 2.860 → 2.809", "Cd5–Te4 2.859 → 2.821", "Cd4–Te4 2.859 → 2.822", "Cd2–Te2 2.859 → 2.822", "Cd3–Te3 2.859 → 2.823"], "columns": "atom | place at x = 0, in Å from the defect's middle | move to x = 1, in Å | moments at x = 0 and 1, in μB | Bader charges likewise", "nearest_atoms": ["Ir1 | 0.00 0.00 0.00 | -0.01 0.27 -0.01 | 1.79 1.33 | -0.10 -0.27", "Te1 | -1.53 -1.53 1.53 | 0.08 0.10 -0.08 | 0.18 0.11 | -0.43 -0.41", "Te2 | 1.53 -1.53 -1.53 | -0.08 0.10 0.08 | 0.18 0.11 | -0.43 -0.41", "Te3 | 1.53 1.53 1.53 | 0.11 -0.06 0.11 | 0.18 0.08 | -0.43 -0.44", "Te4 | -1.53 1.53 -1.53 | -0.12 -0.04 -0.12 | 0.18 0.07 | -0.43 -0.45", "Cd1 | 3.24 0.00 3.24 | 0.09 -0.01 0.09 | 0.02 0.00 | 0.62 0.60", "Cd2 | 3.24 0.00 -3.24 | -0.05 -0.04 0.05 | 0.02 0.02 | 0.62 0.61", "Cd3 | 3.23 3.24 0.00 | -0.01 -0.05 0.06 | 0.02 0.02 | 0.62 0.61", "Cd4 | -3.24 3.24 0.00 | 0.00 -0.04 -0.05 | 0.02 0.02 | 0.62 0.61", "Cd5 | 0.00 3.24 -3.24 | -0.05 -0.04 0.00 | 0.02 0.02 | 0.62 0.61", "Cd6 | -3.24 0.00 -3.24 | -0.09 -0.01 -0.09 | 0.02 0.00 | 0.62 0.60"]}, "curves_in_HSE06": {"columns": "x | Q in u½Å | the cell's energy in eV above its own minimum, of Ir_Cd(0) | of Ir_Cd(-1). Brackets mark a point that the curve leaves out, as one charge's electrons are changing their state there or before it, and a dash one that wasn't obtained.", "points": ["-3.18 | -22.06 | 2.591 | –", "-2.31 | -16.03 | 1.391 | –", "-1.51 | -10.47 | 0.599 | –", "-0.74 | -5.12 | 0.143 | (0.359)", "0.00 | 0.00 | 0.000 | 0.195", "0.25 | 1.74 | 0.016 | 0.117", "0.50 | 3.47 | 0.065 | 0.053", "0.75 | 5.21 | 0.144 | 0.014", "1.00 | 6.95 | 0.254 | 0.000", "1.80 | 12.54 | 0.807 | 0.154", "2.57 | 17.86 | 1.609 | 0.622", "3.31 | 23.00 | (2.633) | 1.410", "4.09 | 28.40 | (3.884) | 2.588"]}, "host_crystal": {"primitive_cell_Å": ["3.2787 -3.2787 0.0000", "-3.2787 0.0000 -3.2787", "3.2787 3.2787 0.0000"], "supercell_matrix": [[-3, -6, -3], [-3, 0, 3], [-3, 0, -3]], "nearest_image_Å": 19.7, "means_over_directions_in_r²SCAN": {"optical_permittivity": 7.52, "static_permittivity": 10.7, "mean_longitudinal_optical_phonon_meV": 20}, "masses_of_one_band_and_valley_in_HSE06": {"electron": {"density_of_states": 0.097, "harmonic_mean": 0.097}, "hole": {"density_of_states": 0.79, "harmonic_mean": 0.22}}}, "notes_on_the_results": {"notes_with_values_in_HSE06_unless_they_name_another_method": ["In r²SCAN the level lies outside the gap, so one of the two charges would give up its carrier to a band."]}, "run_times": ["HSE06 relaxation and search for lower electronic states in our DFT code, 3 runs (216 atoms): 52 to 99 s each on one H100.", "HSE06 in our DFT code: both charges' relaxations, the points of both curves, and the searches for lower electronic states (216 atoms): 741 s on one H100.", "HSE06 relaxation of the perfect supercell, and band edges in the primitive cell, in our DFT code (216 atoms): 21 s on one H100.", "HSE06 electron–phonon couplings with the band edges in our DFT code (216 atoms): 477 s on one H100.", "DD-r²SCAN in our DFT code: both charges' relaxations, the points of both curves, and the searches for lower electronic states (216 atoms): 2,032 s on one H100.", "DD-r²SCAN relaxation of the perfect supercell, and band edges in the primitive cell, in our DFT code (216 atoms): 28 s on one H100.", "HISS in our DFT code: both charges' relaxations, the points of both curves, and the searches for lower electronic states (216 atoms): 1,002 s on one H100.", "HISS relaxation of the perfect supercell, and band edges in the primitive cell, in our DFT code (216 atoms): 27 s on one H100.", "r²SCAN in our DFT code: both charges' relaxations, the points of both curves, and the searches for lower electronic states (216 atoms): 9,683 s on 32 vCPUs (Intel Xeon 6975P-C).", "r²SCAN relaxation of the perfect supercell, and band edges in the primitive cell, in our DFT code (216 atoms): 150 s on 32 vCPUs (AMD EPYC 9755)."]}